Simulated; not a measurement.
{"material": "amorphous SiO₂/largely crystalline HfO₂ with an oxide layer of 50% Ce and 50% Sn", "family": "dipole layers between amorphous silica and largely crystalline hafnia", "design": {"dopant": "Sn", "codopant": "Ce", "share": 50}, "added_cations_1e14_per_cm2": {"Ce": 3.63, "Sn": 3.63}, "method": "Learned potentials made this structure. NEP89 quenched the two films, and PET-MAD relaxed them, and then, with every mass set to 25 u, melted the middle of the stack at 5000 K, held it at 3200 K for 4.5 ps, cooled it to 1400 K in 9 ps and then to 100 K, and relaxed it. r²SCAN at 500 eV (PAW, Γ point, dipole correction) then relaxed it for up to 12 steps, towards 0.12 eV/Å. Atoms tagged 0 stayed where the potentials put them, and those tagged 2 moved as one body. The undoped stacks' and crystalline oxides' values were calculated beforehand in the DFT code, with the same PAW files. A threshold shift is the vacuum step of a blank, which is the same stack with a layer of HfO₂, less this stack's.", "check_against_measurements": "This method missed its check: for six elements, differences between mean shifts were 0.32 V off, where 0.25 was allowed and predicting no change gives 0.44. That supports a large change's direction, and not its size. The other quantities are unchecked. No measured shift was compared for Ce. No measured shift was compared for Sn.", "limits": "There is no silicon channel, gate metal or fixed charge, and the layer was put at the interface by hand. The potentials have no explicit long-range electrostatics. PET-MAD's energies favour large dipoles more than r²SCAN's do, so it probably exaggerates differences between layers. The slab's free faces can set its gap. The melt's height is fixed by an assumed volume for each oxide, which the added thickness mostly repeats.", "note": "This is one small glass. Its step scatters from glass to glass by 0.6 to 1.2 V, depending on the layer, so only the mean of many is a prediction. A state's shares are as the DFT code divides it among the atoms, and another division would give other shares.", "zero_of_the_shifts": "The blank only adds HfO₂ to HfO₂, which should shift nothing, yet its vacuum step lies 0.26 ± 0.05 V from that of the stack with no layer, for an unknown cause. So the zero of these shifts is unsure by about that much, and those from the blank were mostly more negative than the measured ones.", "threshold_shift_of_all_cells_V": {"mean": -0.331, "standard_error": 0.055, "cells": 119, "mean_from_the_stack_with_no_layer": -0.073}, "r2SCAN": {"vacuum_step_hafnia_less_silica_eV": -0.771, "slab_gap_eV": 1.347, "highest_filled_state_shares": {"O": 0.94, "Si": 0.0, "Hf": 0.06, "Ce": 0.0, "Sn": 0.0}, "lowest_empty_state_shares": {"O": 0.04, "Si": 0.0, "Hf": 0.0, "Ce": 0.96, "Sn": 0.0}, "threshold_shift_V": 0.317, "largest_force_left_eV_per_angstrom": 0.053, "dopants": {"Ce": {"effective_coordination_number": 4.66, "oxygen_bond_angstrom": 2.209, "share_of_its_oxygens_on_Si": 0.41, "share_of_its_oxygens_on_Hf": 0.29}, "Sn": {"effective_coordination_number": 5.01, "oxygen_bond_angstrom": 2.028, "share_of_its_oxygens_on_Si": 0.06, "share_of_its_oxygens_on_Hf": 0.67}}, "Si_O_Si_bridges": 43, "oxygens_on_one_Si": 10, "O_O_bonds": 0}, "structure_from_the_learned_potentials": {"cell_angstrom": [10.5, 10.5, 30.0], "elements": "O O Si Si Si O O O Si O O Si O O Si O Si O Si Si O O O O O Si O Si O O O O Si O Si Si O O Si O O O O Si O O O O O O Si O O Si O O O O O O Si O Si O Si Si O O O Si Si O O O O O O O Hf O O Hf O Hf O Hf Hf O Hf O Hf Hf O O Hf O O O Hf O O O O O O Hf O O Hf O O Hf O O Hf O Hf O Hf O Hf Hf Hf O Hf O Hf O O O Hf O O O O O O O O O Hf O O Hf O O O O O Ce O O O O Sn Ce O O Ce O O O Sn Ce O Sn O Sn", "tags": "111000111001100110111010000111100000001000100111101011110011111010111000221111211121221112211211222122211221112111112111122122111212121122111112111111111111111111111111", "positions_angstrom": [[3.135, 9.937, 13.378], [9.782, 0.718, 10.768], [9.91, 6.206, 10.316], [5.177, 0.056, 7.092], [10.236, 8.836, 7.478], [8.065, 0.122, 8.792], [4.034, 3.135, 15.064], [1.964, 10.346, 10.853], [6.231, 2.378, 11.513], [1.141, 4.42, 7.872], [4.697, 5.555, 5.912], [1.744, 2.764, 12.111], [8.65, 1.211, 13.072], [2.021, 5.082, 5.507], [1.091, 3.98, 6.306], [4.377, 9.432, 11.016], [6.381, 8.014, 14.106], [6.965, 6.523, 7.055], [9.08, 10.058, 9.884], [4.822, 4.628, 9.763], [0.927, 6.268, 9.622], [5.476, 10.496, 8.655], [8.583, 6.724, 9.495], [4.266, 1.364, 6.693], [8.49, 2.088, 7.063], [3.159, 6.142, 6.038], [2.283, 10.496, 5.722], [5.044, 0.178, 10.192], [9.651, 4.728, 10.826], [1.637, 2.437, 10.517], [5.081, 5.848, 10.831], [9.384, 10.019, 6.682], [2.674, 8.983, 6.236], [4.204, 9.258, 6.813], [2.622, 1.268, 6.706], [8.585, 3.684, 6.719], [8.774, 4.814, 7.899], [2.877, 6.382, 7.625], [2.337, 1.118, 9.885], [6.706, 0.15, 6.486], [2.934, 7.616, 5.354], [1.292, 8.655, 7.067], [2.153, 7.992, 12.022], [8.154, 0.487, 7.213], [1.854, 2.555, 6.127], [8.267, 9.102, 10.916], [3.202, 4.678, 9.532], [6.718, 2.785, 15.879], [5.297, 3.311, 10.543], [9.471, 7.399, 7.286], [4.533, 3.169, 13.556], [7.084, 4.106, 6.128], [5.334, 4.557, 13.182], [9.985, 0.598, 12.396], [6.307, 0.868, 10.926], [7.851, 8.243, 13.381], [10.009, 3.853, 5.872], [5.543, 4.683, 8.275], [5.625, 9.343, 14.678], [9.852, 7.164, 11.705], [8.958, 8.464, 12.228], [5.675, 2.114, 13.054], [2.919, 9.404, 11.843], [2.164, 1.002, 8.265], [4.794, 5.903, 12.445], [2.068, 5.464, 8.688], [0.676, 1.666, 12.784], [3.904, 1.309, 10.104], [7.597, 3.187, 11.536], [8.352, 6.4, 7.918], [6.032, 5.204, 6.802], [10.206, 9.215, 9.059], [9.513, 3.34, 23.002], [2.007, 10.2, 22.383], [10.32, 1.738, 20.984], [7.629, 4.798, 20.891], [9.104, 3.081, 14.77], [0.98, 2.961, 16.259], [3.45, 8.601, 22.832], [8.895, 5.081, 17.086], [7.63, 6.898, 22.293], [5.994, 3.644, 17.448], [10.092, 8.684, 24.646], [6.063, 3.618, 21.802], [2.038, 1.606, 24.308], [3.219, 1.564, 22.645], [2.904, 2.82, 16.672], [5.161, 5.703, 21.691], [3.588, 9.656, 15.3], [4.267, 3.382, 22.798], [8.825, 1.421, 22.797], [0.811, 10.402, 20.657], [2.004, 10.182, 18.95], [6.949, 4.756, 23.542], [6.158, 10.463, 21.659], [4.975, 3.751, 19.719], [9.904, 7.034, 22.761], [7.351, 7.747, 24.573], [6.075, 6.62, 23.621], [9.827, 0.013, 19.148], [10.018, 10.175, 22.506], [1.643, 3.556, 22.508], [2.119, 8.652, 24.462], [7.043, 2.29, 22.844], [2.784, 0.754, 16.183], [0.764, 6.927, 24.222], [1.862, 6.816, 22.523], [2.381, 1.61, 20.826], [6.578, 6.983, 20.619], [2.587, 5.093, 20.584], [2.031, 5.031, 24.531], [4.064, 1.811, 19.52], [10.147, 3.316, 19.046], [5.087, 1.755, 21.258], [8.794, 1.791, 19.223], [10.18, 8.556, 17.446], [8.858, 5.244, 22.763], [1.095, 4.172, 12.528], [1.14, 3.362, 20.412], [7.518, 3.308, 18.69], [1.171, 6.769, 20.465], [3.162, 5.177, 22.822], [0.65, 3.389, 24.202], [8.128, 6.859, 19.31], [8.521, 8.544, 23.168], [10.034, 1.424, 24.49], [3.593, 8.929, 19.036], [10.353, 5.127, 20.968], [7.458, 8.914, 20.702], [7.518, 10.337, 23.166], [4.052, 5.475, 19.078], [10.054, 5.214, 24.543], [4.42, 8.676, 17.102], [5.535, 8.392, 22.384], [0.044, 8.442, 20.368], [2.869, 8.275, 20.873], [4.08, 6.767, 23.883], [4.446, 0.025, 23.07], [2.514, 7.057, 18.632], [7.684, 1.064, 20.696], [8.96, 4.998, 19.079], [7.35, 9.03, 17.758], [6.586, 7.02, 15.382], [0.826, 10.274, 24.096], [1.219, 5.817, 15.759], [2.381, 2.874, 18.779], [3.844, 4.58, 17.35], [10.113, 9.504, 12.749], [0.244, 6.106, 18.713], [0.46, 0.212, 16.828], [9.927, 0.134, 15.201], [3.243, 5.817, 12.92], [4.776, 10.315, 19.816], [9.884, 5.458, 13.968], [8.855, 8.729, 19.058], [7.96, 1.255, 15.224], [4.728, 2.037, 17.66], [5.012, 7.382, 19.392], [1.316, 6.421, 13.234], [8.868, 1.306, 17.233], [1.959, 8.606, 15.894], [5.471, 7.249, 12.999], [1.09, 7.193, 17.147], [9.28, 3.682, 12.633], [3.248, 2.74, 12.64], [10.178, 4.435, 15.772], [6.014, 5.693, 17.953], [6.149, 7.589, 17.208]]}, "structure_after_r2SCAN": {"cell_angstrom": [10.5, 10.5, 30.0], "elements": "O O Si Si Si O O O Si O O Si O O Si O Si O Si Si O O O O O Si O Si O O O O Si O Si Si O O Si O O O O Si O O O O O O Si O O Si O O O O O O Si O Si O Si Si O O O Si Si O O O O O O O Hf O O Hf O Hf O Hf Hf O Hf O Hf Hf O O Hf O O O Hf O O O O O O Hf O O Hf O O Hf O O Hf O Hf O Hf O Hf Hf Hf O Hf O Hf O O O Hf O O O O O O O O O Hf O O Hf O O O O O Ce O O O O Sn Ce O O Ce O O O Sn Ce O Sn O Sn", "tags": "111000111001100110111010000111100000001000100111101011110011111010111000221111211121221112211211222122211221112111112111122122111212121122111112111111111111111111111111", "positions_angstrom": [[3.304, 10.024, 13.346], [9.885, 0.812, 10.687], [9.961, 6.294, 10.28], [5.177, 0.056, 7.092], [10.236, 8.836, 7.478], [8.065, 0.122, 8.792], [4.367, 3.393, 14.946], [2.061, 10.467, 10.866], [6.385, 2.45, 11.43], [1.141, 4.42, 7.872], [4.697, 5.555, 5.912], [1.905, 2.923, 12.023], [8.874, 1.31, 13.061], [2.021, 5.082, 5.507], [1.091, 3.98, 6.306], [4.478, 9.513, 11.006], [6.681, 8.129, 14.036], [6.965, 6.523, 7.055], [9.13, 10.129, 9.87], [4.854, 4.698, 9.756], [0.961, 6.332, 9.575], [5.476, 10.496, 8.655], [8.593, 6.753, 9.493], [4.266, 1.364, 6.693], [8.49, 2.088, 7.063], [3.159, 6.142, 6.038], [2.283, 10.496, 5.722], [5.119, 0.257, 10.18], [9.735, 4.82, 10.811], [1.762, 2.563, 10.441], [5.157, 5.977, 10.735], [9.384, 10.019, 6.682], [2.674, 8.983, 6.236], [4.204, 9.258, 6.813], [2.622, 1.268, 6.706], [8.585, 3.684, 6.719], [8.774, 4.814, 7.899], [2.877, 6.382, 7.625], [2.423, 1.205, 9.858], [6.706, 0.15, 6.486], [2.934, 7.616, 5.354], [1.292, 8.655, 7.067], [2.276, 8.1, 11.92], [8.154, 0.487, 7.213], [1.854, 2.555, 6.127], [8.364, 9.21, 10.964], [3.223, 4.737, 9.569], [7.214, 3.022, 15.76], [5.41, 3.407, 10.53], [9.471, 7.399, 7.286], [4.747, 3.343, 13.416], [7.084, 4.106, 6.128], [5.59, 4.689, 13.007], [10.181, 0.728, 12.306], [6.412, 0.939, 10.854], [8.198, 8.346, 13.45], [10.009, 3.853, 5.872], [5.543, 4.683, 8.275], [5.944, 9.501, 14.489], [9.993, 7.266, 11.646], [9.177, 8.586, 12.205], [5.818, 2.213, 12.961], [3.036, 9.517, 11.82], [2.164, 1.002, 8.265], [5.036, 6.069, 12.363], [2.068, 5.464, 8.688], [0.858, 1.811, 12.684], [3.992, 1.402, 10.072], [7.791, 3.182, 11.45], [8.352, 6.4, 7.918], [6.032, 5.204, 6.802], [10.206, 9.215, 9.059], [10.152, 3.593, 22.895], [2.647, 10.454, 22.276], [10.944, 1.981, 20.883], [8.245, 5.043, 20.772], [9.636, 3.118, 14.744], [1.484, 3.232, 16.237], [4.089, 8.854, 22.725], [9.359, 5.283, 17.001], [8.264, 7.165, 22.167], [6.565, 3.883, 17.36], [10.731, 8.937, 24.54], [6.695, 3.854, 21.698], [2.677, 1.859, 24.201], [3.858, 1.817, 22.538], [3.412, 3.053, 16.616], [5.793, 5.96, 21.58], [4.013, 9.866, 15.21], [4.906, 3.636, 22.691], [9.464, 1.674, 22.691], [1.424, 10.648, 20.566], [2.599, 10.477, 18.843], [7.588, 5.01, 23.436], [6.784, 10.706, 21.558], [5.554, 3.984, 19.615], [10.543, 7.287, 22.654], [7.99, 8.0, 24.466], [6.714, 6.874, 23.515], [10.428, 0.246, 19.061], [10.658, 10.429, 22.4], [2.282, 3.809, 22.402], [2.758, 8.905, 24.355], [7.69, 2.555, 22.742], [3.249, 0.987, 16.093], [1.404, 7.18, 24.115], [2.501, 7.069, 22.416], [3.002, 1.874, 20.734], [7.181, 7.215, 20.509], [3.205, 5.356, 20.492], [2.67, 5.284, 24.424], [4.662, 2.057, 19.429], [10.717, 3.564, 18.978], [5.722, 1.995, 21.154], [9.397, 2.032, 19.147], [10.746, 8.745, 17.382], [9.497, 5.497, 22.656], [1.268, 4.344, 12.409], [1.738, 3.628, 20.326], [8.079, 3.492, 18.603], [1.77, 7.009, 20.379], [3.801, 5.43, 22.716], [1.289, 3.642, 24.096], [8.758, 7.113, 19.221], [9.16, 8.797, 23.061], [10.673, 1.677, 24.383], [4.16, 9.203, 18.932], [10.973, 5.379, 20.899], [8.04, 9.169, 20.547], [8.157, 10.59, 23.059], [4.638, 5.711, 18.968], [10.694, 5.468, 24.436], [4.96, 8.971, 17.007], [6.174, 8.645, 22.278], [0.663, 8.686, 20.26], [3.491, 8.527, 20.761], [4.719, 7.02, 23.776], [5.085, 0.278, 22.963], [3.098, 7.293, 18.523], [8.31, 1.306, 20.621], [9.513, 5.221, 18.982], [7.948, 9.231, 17.567], [6.807, 7.169, 15.343], [1.465, 10.527, 23.989], [1.567, 6.07, 15.589], [2.958, 3.154, 18.704], [4.443, 4.822, 17.242], [10.349, 9.637, 12.648], [0.846, 6.275, 18.621], [0.994, 0.376, 16.735], [10.394, 0.246, 15.146], [3.535, 6.066, 12.974], [5.371, 10.565, 19.705], [10.097, 5.592, 13.938], [9.426, 8.983, 18.94], [8.418, 1.359, 15.255], [5.274, 2.277, 17.55], [5.62, 7.666, 19.252], [1.521, 6.508, 13.126], [9.432, 1.499, 17.175], [2.456, 8.828, 15.906], [5.866, 7.35, 12.869], [1.63, 7.358, 17.067], [9.398, 3.82, 12.621], [3.401, 2.929, 12.581], [10.607, 4.587, 15.684], [6.63, 5.912, 17.955], [6.647, 7.822, 17.182]]}, "run_times": ["melt and quench of 2 cells with the learned potential PET-MAD, 64 runs (168 atoms): 2,200 to 5,643 s each on 4 vCPUs (AMD EPYC, Intel Xeon).", "r²SCAN relaxation, 127 runs (168 atoms): 482 to 7,716 s each on 16 vCPUs (AMD EPYC, Intel Xeon).", "HSE06 single point, 4 runs (168 atoms): 494 to 1,278 s each on 16 vCPUs (AMD EPYC, Intel Xeon)."]}